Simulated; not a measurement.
{"material": "amorphous SiO₂/largely crystalline HfO₂ with an oxide layer of 50% V and 50% W", "family": "dipole layers between amorphous silica and largely crystalline hafnia", "design": {"dopant": "V", "codopant": "W", "share": 50}, "added_cations_1e14_per_cm2": {"V": 3.63, "W": 3.63}, "method": "Learned potentials made this structure. NEP89 quenched the two films, and PET-MAD relaxed them, and then, with every mass set to 25 u, melted the middle of the stack at 5000 K, held it at 3200 K for 4.5 ps, cooled it to 1400 K in 9 ps and then to 100 K, and relaxed it. r²SCAN at 500 eV (PAW, Γ point, dipole correction) then relaxed it for up to 12 steps, towards 0.12 eV/Å. Atoms tagged 0 stayed where the potentials put them, and those tagged 2 moved as one body. The undoped stacks' and crystalline oxides' values were calculated beforehand in the DFT code, with the same PAW files. A threshold shift is the vacuum step of a blank, which is the same stack with a layer of HfO₂, less this stack's. Each film's order is measured by the strongest Bragg peak of its outermost 12 cations, which is 1 in a perfect crystal. With only that many atoms, even a glass has a sizeable peak by chance. They are mostly atoms that are held during the melt, so either film can be less ordered nearer the layer. A cell counts only if a chain of bonds to oxygen joins the silica to the hafnia. By our own rule, a bond is within 1.25 times the sum of two covalent radii, or 3.1 Å for Ag, Cd, Hg, Tl, Pb, Bi and Po. This test wasn't applied to the blank's cells, or to those of the check against measurements.", "check_against_measurements": "This method missed its check: for six elements, differences between mean shifts were 0.32 V off, where 0.25 was allowed and predicting no change gives 0.44. That supports a large change's direction, and not its size. The other quantities are unchecked. No measured shift was compared for V. No measured shift was compared for W.", "limits": "There is no silicon channel, gate metal or fixed charge, and the layer was put at the interface by hand. The potentials have no explicit long-range electrostatics. PET-MAD's energies favour large dipoles more than r²SCAN's do, so it probably exaggerates differences between layers. The slab's free faces can set its gap. The melt's height is fixed by an assumed volume for each oxide, which the added thickness mostly repeats.", "zero_of_the_shifts": "The blank only adds HfO₂ to HfO₂, which should shift nothing, yet its vacuum step lies 0.26 ± 0.05 V from that of the stack with no layer, for an unknown cause. So the zero of these shifts is unsure by about that much, and those from the blank were mostly more negative than the measured ones. This layer's mean shift is negative from the blank and positive from the stack with no layer, so the calculation doesn't show which way it moves a threshold.", "threshold_shift_of_all_cells_V": {"mean": -0.227, "standard_error": 0.069, "cells": 107, "mean_from_the_stack_with_no_layer": 0.031}, "r2SCAN": {"vacuum_step_hafnia_less_silica_eV": -0.895, "slab_gap_eV": 2.243, "highest_filled_state_shares": {"Si": 0.0, "O": 0.95, "Hf": 0.05, "V": 0.0, "W": 0.0}, "lowest_empty_state_shares": {"Si": 0.0, "O": 0.28, "Hf": 0.03, "V": 0.65, "W": 0.04}, "threshold_shift_V": 0.044, "largest_force_left_eV_per_angstrom": 0.099, "dopants": {"V": {"effective_coordination_number": 3.69, "oxygen_bond_angstrom": 1.707, "share_of_its_oxygens_on_Si": 0.13, "share_of_its_oxygens_on_Hf": 0.6}, "W": {"effective_coordination_number": 4.41, "oxygen_bond_angstrom": 1.819, "share_of_its_oxygens_on_Si": 0.19, "share_of_its_oxygens_on_Hf": 0.31}}, "strongest_Bragg_peak_of_the_outermost": {"Hf": 1.0, "Si": 0.66}, "fewest_bonds_to_cut_to_part_the_films": 4, "Si_O_Si_bridges": 45, "oxygens_on_one_Si": 6, "O_O_bonds": 0}, "structure_from_the_learned_potentials": {"cell_angstrom": [10.5, 10.5, 31.0], "elements": "Si O Si O O O O O O Si O O O O Si Si O Si O Si O O O O Si O Si Si O O Si O O Si Si Si O O O Si O Si O O O Si Si Si Si O O O O O O O O O O O Si Si O O Si O O Si O O O O O O O Hf Hf O O Hf O O O Hf O O Hf O Hf O O Hf O Hf O O Hf Hf O O Hf O O Hf O O O O Hf Hf Hf O O O O O Hf O Hf O O O O O O O O Hf Hf O O O Hf Hf Hf O O O O O O Hf Hf O O O O V O O O W O O W O W O V O O O O O W O O V O O V O O O", "tags": "000101000011010100011110011110011111011001010010000110010001110111100011112121111121212121212111112212112121222211122122222112111221221212221222111111111111111111111111111111", "positions_angstrom": [[9.522, 5.212, 6.712], [1.116, 10.161, 7.923], [8.882, 2.516, 6.705], [9.532, 7.77, 17.002], [2.77, 6.05, 5.88], [8.62, 3.268, 12.674], [8.828, 3.955, 5.928], [6.67, 3.954, 9.278], [2.35, 8.626, 5.998], [1.227, 9.735, 6.333], [10.268, 7.793, 13.297], [0.29, 4.772, 12.299], [7.623, 1.512, 6.438], [4.306, 8.452, 10.187], [9.323, 7.994, 6.652], [3.298, 4.453, 9.478], [2.025, 3.406, 5.617], [4.542, 7.228, 9.163], [2.175, 1.933, 7.668], [3.077, 9.463, 10.525], [8.571, 1.449, 10.688], [0.204, 1.376, 9.346], [3.226, 4.841, 14.799], [5.944, 7.46, 8.344], [6.15, 8.318, 6.964], [3.805, 10.177, 11.841], [9.188, 7.461, 12.162], [0.05, 8.321, 9.663], [2.857, 0.391, 9.734], [8.635, 5.38, 8.08], [1.447, 2.0, 6.211], [6.309, 10.406, 12.822], [5.694, 1.745, 11.122], [7.806, 9.935, 13.214], [9.189, 4.647, 12.007], [1.31, 3.613, 11.793], [1.71, 0.561, 5.49], [4.234, 3.189, 9.729], [4.394, 1.603, 13.401], [3.375, 7.465, 6.448], [9.518, 6.581, 5.87], [9.279, 1.877, 12.11], [7.717, 8.217, 6.544], [9.656, 1.274, 16.465], [3.365, 7.484, 8.073], [2.111, 4.739, 6.594], [0.725, 7.54, 14.539], [8.258, 4.146, 9.055], [6.875, 0.624, 7.605], [3.033, 4.495, 7.889], [9.944, 7.774, 8.158], [8.921, 0.631, 13.075], [1.951, 4.122, 10.36], [5.924, 9.937, 7.057], [8.842, 2.826, 8.303], [9.781, 9.658, 10.102], [4.935, 7.755, 5.993], [0.576, 4.932, 7.092], [10.242, 9.147, 5.964], [1.655, 8.618, 10.204], [9.262, 0.556, 9.519], [5.721, 2.622, 9.732], [5.98, 1.523, 8.597], [9.939, 7.251, 10.729], [5.046, 0.696, 12.209], [9.03, 4.4, 10.422], [8.119, 8.667, 12.238], [1.67, 0.915, 8.82], [10.326, 1.927, 6.334], [8.086, 10.448, 8.45], [0.792, 8.909, 15.448], [9.885, 3.848, 17.032], [7.876, 9.452, 14.771], [2.311, 8.828, 20.236], [1.412, 4.667, 25.505], [1.494, 0.014, 19.567], [8.417, 6.112, 23.975], [10.215, 0.151, 20.568], [7.285, 9.095, 20.469], [10.173, 5.316, 21.189], [6.56, 7.489, 16.679], [1.572, 1.208, 21.749], [6.66, 2.276, 23.499], [10.07, 2.074, 21.376], [1.405, 2.223, 25.443], [5.058, 6.82, 13.919], [3.161, 3.519, 25.082], [5.052, 3.562, 21.436], [6.662, 3.526, 25.086], [3.994, 2.582, 17.636], [4.915, 9.917, 25.502], [3.335, 2.254, 21.393], [10.159, 7.519, 23.484], [3.232, 8.085, 18.22], [8.267, 1.105, 21.861], [4.93, 1.056, 21.886], [8.437, 10.473, 19.507], [5.174, 10.213, 20.213], [6.665, 10.246, 23.689], [8.418, 9.924, 25.5], [6.865, 2.538, 21.273], [3.165, 4.99, 23.69], [4.847, 9.079, 18.652], [6.684, 7.455, 21.381], [10.161, 10.245, 23.678], [6.652, 1.06, 19.848], [3.16, 2.269, 23.494], [1.43, 6.304, 21.86], [4.915, 0.86, 23.98], [10.165, 8.773, 25.068], [1.413, 0.857, 23.967], [10.154, 2.273, 23.488], [2.124, 9.699, 17.786], [6.174, 3.58, 19.104], [8.361, 6.354, 21.803], [8.413, 2.231, 25.451], [4.915, 6.108, 23.978], [1.228, 1.966, 18.393], [3.166, 8.771, 25.072], [6.675, 7.524, 23.493], [3.168, 7.517, 23.489], [3.167, 10.242, 23.681], [4.909, 4.669, 25.51], [0.502, 6.214, 15.401], [4.915, 6.189, 21.776], [1.414, 7.476, 25.438], [3.448, 6.541, 19.63], [3.107, 7.443, 21.407], [4.801, 5.01, 19.995], [8.424, 7.48, 25.45], [6.664, 4.996, 23.696], [9.108, 1.962, 19.146], [8.413, 0.864, 23.973], [1.414, 6.103, 23.971], [10.422, 5.797, 17.39], [4.908, 2.226, 25.456], [3.411, 0.887, 19.868], [4.92, 7.477, 25.448], [8.414, 4.674, 25.507], [10.164, 4.99, 23.686], [7.667, 9.87, 17.707], [6.67, 8.774, 25.078], [10.16, 3.52, 25.078], [1.416, 9.917, 25.493], [10.238, 9.883, 18.363], [3.734, 7.373, 16.353], [6.777, 1.848, 17.063], [9.988, 2.272, 17.639], [4.865, 8.676, 21.47], [8.479, 6.017, 12.468], [5.552, 9.984, 16.01], [6.692, 6.051, 17.702], [2.576, 3.427, 12.777], [8.575, 3.636, 21.28], [3.594, 6.594, 14.751], [4.99, 3.175, 15.435], [5.791, 3.206, 17.242], [2.258, 7.456, 13.838], [0.37, 8.745, 17.169], [0.74, 3.65, 21.183], [4.178, 5.798, 9.855], [6.364, 6.419, 19.568], [2.373, 2.155, 15.325], [8.403, 5.827, 18.027], [3.525, 2.918, 14.35], [0.382, 2.24, 11.881], [0.007, 5.722, 19.382], [6.944, 9.299, 16.278], [4.932, 5.27, 17.837], [1.922, 4.512, 17.507], [2.517, 3.203, 18.264], [6.894, 4.563, 16.529], [1.305, 7.344, 17.77], [3.095, 3.721, 19.839]]}, "structure_after_r2SCAN": {"cell_angstrom": [10.5, 10.5, 31.0], "elements": "Si O Si O O O O O O Si O O O O Si Si O Si O Si O O O O Si O Si Si O O Si O O Si Si Si O O O Si O Si O O O Si Si Si Si O O O O O O O O O O O Si Si O O Si O O Si O O O O O O O Hf Hf O O Hf O O O Hf O O Hf O Hf O O Hf O Hf O O Hf Hf O O Hf O O Hf O O O O Hf Hf Hf O O O O O Hf O Hf O O O O O O O O Hf Hf O O O Hf Hf Hf O O O O O O Hf Hf O O O O V O O O W O O W O W O V O O O O O W O O V O O V O O O", "tags": "000101000011010100011110011110011111011001010010000110010001110111100011112121111121212121212111112212112121222211122122222112111221221212221222111111111111111111111111111111", "positions_angstrom": [[9.522, 5.212, 6.712], [1.116, 10.161, 7.923], [8.882, 2.516, 6.705], [9.822, 7.863, 16.846], [2.77, 6.05, 5.88], [8.659, 3.275, 12.671], [8.828, 3.955, 5.928], [6.67, 3.954, 9.278], [2.35, 8.626, 5.998], [1.227, 9.735, 6.333], [10.369, 7.819, 13.309], [0.33, 4.775, 12.29], [7.623, 1.512, 6.438], [4.312, 8.457, 10.182], [9.323, 7.994, 6.652], [3.307, 4.452, 9.473], [2.025, 3.406, 5.617], [4.542, 7.228, 9.163], [2.175, 1.933, 7.668], [3.096, 9.48, 10.53], [8.579, 1.463, 10.676], [0.202, 1.376, 9.335], [3.66, 5.05, 14.408], [5.944, 7.46, 8.344], [6.15, 8.318, 6.964], [3.843, 10.198, 11.833], [9.269, 7.468, 12.195], [0.065, 8.328, 9.668], [2.865, 0.398, 9.728], [8.635, 5.38, 8.08], [1.447, 2.0, 6.211], [6.367, 10.421, 12.803], [5.712, 1.77, 11.131], [7.867, 9.952, 13.19], [9.228, 4.656, 12.012], [1.349, 3.615, 11.791], [1.71, 0.561, 5.49], [4.24, 3.186, 9.717], [4.441, 1.606, 13.423], [3.375, 7.465, 6.448], [9.518, 6.581, 5.87], [9.314, 1.893, 12.087], [7.717, 8.217, 6.544], [10.003, 1.374, 16.356], [3.365, 7.484, 8.073], [2.111, 4.739, 6.594], [0.979, 7.658, 14.437], [8.258, 4.146, 9.055], [6.875, 0.624, 7.605], [3.033, 4.495, 7.889], [9.944, 7.774, 8.158], [8.985, 0.636, 13.04], [1.965, 4.129, 10.35], [5.924, 9.937, 7.057], [8.842, 2.826, 8.303], [9.786, 9.659, 10.101], [4.935, 7.755, 5.993], [0.576, 4.932, 7.092], [10.242, 9.147, 5.964], [1.67, 8.64, 10.212], [9.262, 0.553, 9.518], [5.727, 2.624, 9.732], [5.98, 1.523, 8.597], [9.99, 7.257, 10.746], [5.086, 0.708, 12.219], [9.02, 4.417, 10.427], [8.189, 8.666, 12.249], [1.67, 0.915, 8.82], [10.326, 1.927, 6.334], [8.086, 10.448, 8.45], [1.074, 9.034, 15.334], [10.211, 3.965, 16.88], [7.98, 9.501, 14.748], [2.592, 8.925, 20.147], [1.732, 4.759, 25.396], [1.825, 0.104, 19.44], [8.737, 6.204, 23.866], [10.549, 0.286, 20.436], [7.587, 9.201, 20.365], [10.49, 5.422, 21.087], [6.764, 7.642, 16.61], [1.896, 1.307, 21.656], [6.98, 2.368, 23.39], [10.408, 2.185, 21.274], [1.725, 2.315, 25.334], [5.275, 7.28, 13.695], [3.481, 3.611, 24.973], [5.379, 3.643, 21.261], [6.982, 3.618, 24.977], [4.378, 2.666, 17.549], [5.235, 10.009, 25.393], [3.65, 2.344, 21.273], [10.479, 7.611, 23.376], [3.52, 8.15, 18.076], [8.592, 1.176, 21.731], [5.245, 1.15, 21.779], [8.737, 10.605, 19.44], [5.491, 10.305, 20.106], [6.985, 10.338, 23.58], [8.738, 10.016, 25.391], [7.191, 2.625, 21.208], [3.485, 5.082, 23.581], [5.115, 9.15, 18.562], [6.993, 7.548, 21.272], [10.481, 10.337, 23.569], [6.949, 1.195, 19.738], [3.48, 2.361, 23.385], [1.744, 6.403, 21.749], [5.235, 0.952, 23.871], [10.485, 8.865, 24.959], [1.733, 0.949, 23.858], [10.474, 2.365, 23.379], [2.439, 9.791, 17.669], [6.538, 3.753, 18.886], [8.674, 6.457, 21.69], [8.733, 2.323, 25.342], [5.235, 6.2, 23.87], [1.543, 2.09, 18.299], [3.486, 8.863, 24.963], [6.995, 7.616, 23.384], [3.488, 7.609, 23.38], [3.487, 10.334, 23.572], [5.229, 4.761, 25.401], [0.934, 6.33, 15.322], [5.225, 6.276, 21.662], [1.734, 7.568, 25.329], [3.74, 6.642, 19.528], [3.412, 7.548, 21.298], [5.097, 5.125, 19.862], [8.744, 7.572, 25.341], [6.984, 5.089, 23.587], [9.416, 2.084, 19.006], [8.733, 0.956, 23.864], [1.734, 6.195, 23.862], [10.703, 5.912, 17.279], [5.228, 2.318, 25.347], [3.726, 0.978, 19.757], [5.24, 7.569, 25.339], [8.734, 4.766, 25.398], [10.484, 5.082, 23.577], [7.92, 10.023, 17.649], [6.99, 8.866, 24.969], [10.48, 3.612, 24.969], [1.736, 10.009, 25.384], [10.522, 9.972, 18.252], [3.935, 7.486, 16.163], [7.139, 2.004, 16.814], [10.312, 2.397, 17.518], [5.179, 8.771, 21.356], [8.554, 6.03, 12.511], [5.723, 10.191, 16.028], [6.955, 6.17, 17.584], [2.612, 3.413, 12.767], [8.888, 3.725, 21.194], [3.847, 6.839, 14.502], [5.234, 3.307, 15.294], [6.124, 3.325, 17.084], [2.454, 7.646, 13.613], [0.642, 8.859, 17.061], [1.068, 3.759, 21.089], [4.183, 5.8, 9.856], [6.677, 6.508, 19.466], [2.619, 2.486, 15.439], [8.676, 5.941, 17.846], [3.725, 3.066, 14.292], [0.413, 2.248, 11.847], [0.278, 5.772, 19.258], [7.096, 9.459, 16.276], [5.185, 5.437, 17.72], [2.294, 4.626, 17.4], [2.857, 3.288, 18.116], [7.112, 4.752, 16.325], [1.555, 7.466, 17.723], [3.392, 3.809, 19.706]]}, "notes_on_the_results": {"note": "This is one small cell. Its step scatters from cell to cell by 0.6 to 1.2 V, depending on the layer, so only the mean of many is a prediction. A state's shares are as the DFT code divides it among the atoms, and another division would give other shares. In 26 of the 107 cells in the mean, cutting 3 bonds or fewer would part the two films. The other 81 have a mean shift of −0.27 ± 0.08 V."}, "run_times": ["melt and quench of 2 cells with the learned potential PET-MAD, 64 runs (174 atoms): 2,150 to 5,982 s each on 4 vCPUs (AMD EPYC, Intel Xeon).", "r²SCAN relaxation, 128 runs (174 atoms): 134 to 1,128 s each on 16 vCPUs (AMD EPYC, Intel Xeon).", "HSE06 single point (174 atoms): 727 s on 16 vCPUs (AMD EPYC)."]}